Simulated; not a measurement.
{"formula": "Ba2Fe3O8", "space_group": "P-1", "property": "relaxed structure and formation energy", "method": {"name": "r²SCAN+U (U = 2.5 eV on Fe)", "program": "dft", "known_error": "On oxides and halides with a U in our tests, it missed measured formation enthalpies by 0.03 eV per atom and volumes by 1% on average. Its competing phases and elements may have used any of our builds. Put on one zero, their energies agreed within 0.13 meV per atom in nine of ten, but about one magnetic run in fifty ended in another state."}, "notes": ["The hull is built from a list of measured and predicted phases of these elements, in the same method. Most of those were relaxed by a learned potential and then loosely by DFT, which in a few left the potential's cell as it was.", "The energies of the metals with a U, and of O₂, F₂ and Cl₂, each have a shift that is fitted to measured formation enthalpies.", "A label such as Fe1 counts that element's sites, in the structure's order.", "The formation energy is relative to bcc Ba, Fe's fitted energy and O₂'s fitted energy.", "Its gap is called direct or indirect in the zone of the magnetic cell, which is twice as large as the crystal's primitive cell and folds its bands.", "In our tests on oxides, the gap in r²SCAN with a U missed measured ones by 0.5 eV on average, and was about as often too wide as too narrow.", "r²SCAN+U can choose the wrong magnetic order, or give one to a crystal that really has none.", "With a U, an order of the d orbitals can distort a crystal far more than it really does."], "caution": "Some of these results are doubtful; see the notes after them.", "values": {"formation_energy_eV_per_atom": -1.973, "energy_above_hull_meV_per_atom": 54, "band_gap_eV": 1.2, "gap_is_direct": false, "least_direct_gap_eV": 1.37, "density_g_per_cm3": 5.18, "volume_Å3_per_atom": 14.06, "magnetic_order": "antiferromagnetic", "kind_of_order_is_decided_in_this_method": true, "net_moment_μB_per_formula_unit": 0.0, "dimensions_of_bonding": 3, "is_polar": false, "nearest_neighbours_Å": {"Fe–O": 1.78, "Ba–O": 2.62}, "neighbours": {"Ba": "8 O at 2.62 to 3.10 Å [1 more O at 3.33 Å]", "Fe1": "6 O (2 at 1.85, 2 at 1.87 and 2 at 2.14 Å) [FeO₆ octahedron, uneven bonds, angles 81 to 99°]", "Fe2": "5 O at 1.78 to 1.99 Å", "O1 and O2": "2 Fe at 1.85 to 1.91 Å (97 to 98° apart) and 2 Ba at 2.69 to 2.84 Å", "O3": "2 Fe at 1.82 and 1.99 Å (95° apart) and 2 Ba at 2.67 and 3.10 Å", "O4": "2 Fe at 1.78 and 2.14 Å (133° apart) and 2 Ba at 2.62 and 2.83 Å"}, "shortest_distances_of_other_pairs_Å": {"Fe–Fe": 2.81, "Ba–Fe": 3.49, "Ba–Ba": 3.93}, "lowest_mixture_of_other_formulas": [{"formula": "BaFeO3", "space_group": "R3m", "share_of_atoms": 0.641, "formation_energy_eV_per_atom": -2.208}, {"formula": "BaFe4O7", "space_group": "P6_3/m", "share_of_atoms": 0.308, "formation_energy_eV_per_atom": -1.986, "structure_is_from": "the Materials Project"}, {"formula": "O2", "share_of_atoms": 0.051}], "energy_above_that_mixture_meV_per_atom": 54}, "structure": {"cell": {"a": 5.265, "b": 6.391, "c": 6.476, "alpha": 110.29, "beta": 112.62, "gamma": 94.62}, "sites": [["Ba", "2i", 0.2534, 0.7198, 0.4456], ["Fe", "1a", 0, 0, 0], ["Fe", "2i", 0.4206, 0.2716, 0.9681], ["O", "2i", 0.1019, 0.0242, 0.7617], ["O", "2i", 0.2507, 0.2878, 0.1844], ["O", "2i", 0.3051, 0.4718, 0.7899], ["O", "2i", 0.3613, 0.8746, 0.1546]], "relaxed_in": "r²SCAN+U (U = 2.5 eV on Fe)", "before_relaxation": {"source": "a guess, made by putting other elements into a known structure and scaling its cell", "space_group": "C2/m", "cell": {"a": 11.83, "b": 6.284, "c": 5.308, "beta": 109.73}, "sites": [["Ba", "4i", 0.2756, 0, 0.8341], ["Fe", "2a", 0, 0, 0], ["Fe", "4h", 0, 0.2591, 0.5], ["O", "4i", 0.0973, 0, 0.402], ["O", "4i", 0.3961, 0, 0.5374], ["O", "8j", 0.1006, 0.2216, 0.8917]]}}, "notes_on_the_results": {"notes": ["A learned potential took the first steps in at least one of the crystal's relaxations, and DFT finished the one that gave this structure. No distortion of lower symmetry was looked for, except any that an order of spins or orbitals brings, so the crystal may be unstable against one.", "The crystal's relaxation began in space group C2/m with 13 atoms in the primitive cell, and didn't keep that symmetry.", "Another structure of this formula, one from the Materials Project in space group P4/mmm, lies 194 meV per atom above the crystal.", "Occupations of the d shells' natural orbitals, out of 1 for each spin, with U = 2.5 eV on Fe: Fe1, majority 0.99 × 3, 0.98, 0.70 and minority 0.39, 0.30, 0.16, 0.15, 0.14; Fe2, majority 1.00, 0.99 × 2, 0.98, 0.68 and minority 0.39, 0.27, 0.24, 0.20, 0.14.", "The electrons with a U may settle in several states, and this is the lowest that a search found in this cell. The orbitals with a U have less symmetry than the starting structure, and the atoms were free to follow."]}, "run_times": {"relaxation_and_ground_state": ["The learned potential PET-OMat, first guess at the structure, which DFT may not use (13 atoms): 9 s on 4 vCPUs (Intel Xeon).", "r²SCAN+U single point, 19 runs (13 atoms): from 18 s (147 k-points, light settings) to 30 s (48 k-points, spin-polarised) on 4 vCPUs, summing to 7.2 min.", "r²SCAN+U single point, 131 runs (spin-polarised): from 6 s (26 atoms, 18 k-points, light settings) to 2.5 min (26 atoms, 126 k-points) on 16 vCPUs, summing to 50 min.", "r²SCAN+U search for the lowest filling of the orbitals, 5 runs (spin-polarised, light settings): from 14 s (26 atoms, 8 k-points) to 50 s (13 atoms, 18 k-points) on 4 vCPUs, summing to 2.0 min.", "r²SCAN+U search for the lowest filling of the orbitals (26 atoms, 12 k-points, spin-polarised, light settings): 15 s on 16 vCPUs (Intel Xeon).", "r²SCAN+U relaxation, 27 runs: from 10 s (13 atoms, 120 k-points, 2 steps) to 4.1 min (26 atoms, 126 k-points, spin-polarised, 22 steps) on 16 vCPUs, summing to 23 min.", "r²SCAN+U relaxation, 2 runs (13 atoms, 120 k-points): 55 s (2 steps) and 2.6 min (10 steps) on 4 vCPUs (Intel Xeon).", "r²SCAN+U single point with band energies, 3 runs (26 atoms, 126 k-points, spin-polarised): from 64 s (bands at 30 k-points) to 5.8 min (bands at 108 k-points) on 16 vCPUs (Intel Xeon), summing to 9.2 min.", "Together these used 23 vCPU-hours."]}}